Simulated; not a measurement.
{"formula": "Y6NiAl2", "space_group": "P-62m", "property": "optical response and colour of a metal", "method": {"name": "r²SCAN", "program": "dft", "known_error": "In our tests on 21 metals, its reflectance near 633 nm missed the measured one by 4 percentage points in the median, but by 19 to 28 in copper, TiN and AuAl₂, and in an earlier test by 38 in VN."}, "notes": ["The spectrum is that of independent particles, without local fields or spin–orbit coupling. The free electrons' damping isn't calculated, but taken as 0.1 eV. The transitions between bands are smeared by 0.1 eV, and their lifetimes, which would smooth peaks and dips, are left out.", "A reflectance is a flat surface's at normal incidence, and the colour is that of its mirror reflection in daylight. They and ε are means over polarisations. The film is free-standing and has that mean ε, and the sunlight is AM1.5G. The sphere is far smaller than the wavelength, and a value for a range is a mean over photon energy. The dip is the lowest clear local minimum from 390 to 750 nm, and its place is only rough.", "These are the figures of the magnetic order that is given, and can change much with that order. The plasma energy and colour can be far off if the moments are false.", "The lowest plasmon is taken as the first energy at which ε₁ rises through zero with an ε₂ under 2, or under 5 if that zero is sharp. The strongest peak of energy loss can lie far higher. Over 8 eV ε₁ often grazes zero, so the plasmon can be many eV wide, and another zero could have counted. Its energy hasn't been tested against measurement.", "The remaining notes are on the crystal's structure and ground state.", "r²SCAN can give a metal moments that are too large, or that the real one lacks, and can choose the wrong order."], "structure": {"cell": {"a": 8.575, "c": 3.758}, "sites": [["Y", "3f", 0.4061, 0, 0], ["Y", "3g", 0.758, 0, 0.5], ["Ni", "1a", 0, 0, 0], ["Al", "2d", "1/3", "2/3", 0.5]], "relaxed_in": "r²SCAN", "starting_structure": "a calculated one from the Alexandria database"}, "values": {"unscreened_plasma_energy_of_free_electrons_eV": 2.6, "least_unscreened_plasma_energy_over_polarisations_eV": 1.5, "polarisation_of_plasmon_and_onset": "along c", "lowest_plasmon_eV": 12.97, "interband_onset_eV": null, "reflectance_percent": {"450 nm": 49, "550 nm": 47, "633 nm": 45, "650 nm": 45}, "permittivity_at_633_nm": {"ε1": 2.3, "ε2": 13}, "dip_in_reflectance": {"wavelength_nm": 620, "reflectance_percent": 45}, "interband_ε2": {"0.5 eV": 39, "0.75 eV": 33, "1 eV": 28, "1.25 eV": 26, "1.5 eV": 17, "2 eV": 14, "3 eV": 9.7, "5 eV": 6.7}, "colour_CIELAB": {"L*": 74, "a*": -2, "b*": -2, "C*": 3}, "sunlight_absorbed_by_an_opaque_piece_percent": 48, "daylight_through_a_10_nm_film_percent": 30, "width_of_hyperbolic_range_eV": 0.0, "absorption_of_a_small_sphere_in_water_um2_per_um3": {"400 to 700 nm": 20, "700 to 1350 nm": 7.0}, "mean_interband_ε2_from_800_to_2500_nm": 28}, "ground_state": {"method": "r²SCAN", "program": "dft", "energy_above_hull_meV_per_atom": 31, "magnetic_order": "ferromagnetic"}, "notes_on_the_results": {"notes": ["The free electrons' plasma energy is 2.60 eV (1.5 across c and 4.0 along c). The plasmon is given for light polarised along c, where the crystal conducts best. That polarisation's ε₁ first rises through zero at 1.05 eV, but with an ε₂ of 27 that is too damped to count as a plasmon. The lowest zero that is sharp, or has little loss, is the plasmon at 12.97 eV.", "For light polarised along c, the ε₂ of the transitions between bands is already over 1 at 0.3 eV, the lowest energy that is looked at, so no onset is given. A clear window, in which it stays under 1 just above the plasmon, is looked for only where the plasmon lies under 5 eV.", "At 633 nm, by axis, ε is 3.8 + 14i across c and −0.66 + 12i along c. Depending on the polarisation, it reflects 44% across c and 47% along c, a contrast of 3 points.", "The absorption of a small sphere of it in water has no strong, clear peak between 0.5 and 5 eV, but rises to 71 μm² per μm³ by 5 eV. The sphere's plasmon needs ε₁ near −3.5 and a small ε₂.", "From 1.13 eV to 2.00 eV, ε₁ is negative for one polarisation and positive for another, and that is the widest of several such stretches. But to count as hyperbolic it has to be larger in size than ε₂ in both, and no such range is 0.05 eV wide. Within that stretch it comes nearest at 1.80 eV, where ε is 2.6 + 14i across c and −2.4 + 13i along c."]}, "run_times": {"this_property": ["r²SCAN single point with independent-particle optics (9 atoms, 468 k-points, 150 bands, k·p interpolation between the k-points, spin-polarised): 3.9 min on 4 vCPUs (AMD EPYC)."]}}